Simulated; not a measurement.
{"formula": "SnS2", "space_group": "P-3m1", "property": "relaxed structure and ground state", "method": {"name": "revPBE+D3", "program": "dft", "in_general": "The crystal is relaxed with density functional theory in a plane-wave PAW code, using revPBE+D3, with spin. That is revPBE, a GGA functional, with the D3(BJ) correction for dispersion forces. DFT starts from a learned potential's guess (PET-MAD or PET-OMat) where that lies near the starting structure, and from the starting structure too where the guess goes far. A few collinear magnetic orders are tried wherever a moment survives, and the relaxation keeps the starting symmetry unless such an order lowers it. All this is at 0 K, for perfectly ordered crystals, without zero-point energy, spin–orbit coupling or a Hubbard U."}, "structure": {"cell": {"a": 3.655, "c": 5.62}, "sites": [["Sn", "1a", 0, 0, 0], ["S", "2d", "1/3", "2/3", 0.263]], "relaxed_in": "revPBE+D3", "starting_structure": "a measured one from the Crystallography Open Database", "before_relaxation": {"space_group": "P-3m1", "cell": {"a": 3.646, "c": 5.893}, "sites": [["Sn", "1a", 0, 0, 0], ["S", "2d", "1/3", "2/3", 0.2473]]}}, "values": {"volume_Å3_per_atom": 21.67, "density_g_per_cm3": 4.67, "formation_energy_eV_per_atom": -0.482, "band_gap_eV": 1.1, "least_direct_gap_eV": 1.66, "magnetic_order": "none"}, "measured": ["Measured at 294 K: a = 3.646 Å and c = 5.893 Å (Dalton transactions, 2016; COD 7038079). The relaxed volume is 4.2% smaller. In the measured cell, the relaxed fractional coordinates put every atom within 0.10 Å of its measured place."], "notes_on_the_results": {"notes": ["Relaxed SnS₂: space group P-3m1, 3 atoms in the primitive cell, 21.67 Å³ per atom, 4.67 g/cm³", "Neighbours: Sn has 6 S at 2.58 Å [SnS₆ octahedron]. S has 3 Sn at 2.58 Å. The shortest Sn–Sn distance is 3.65 Å.", "The strongest bonds, judged by their lengths, form layers, and the shortest contact between those is S–S at 3.40 Å.", "Formation energy: −0.482 eV per atom, from white Sn (space group I4_1/amd; revPBE+D3 puts this form 96 meV per atom lower than grey Sn) and orthorhombic S₈ (space group Fddd).", "Magnetism: no moments survive from a start with parallel spins.", "Band gap (revPBE+D3): 1.10 eV, indirect, from a point near k = (0.04, 0.04, 0) to a point near k = (0, 0.44, 0.32). The least direct gap is 1.66 eV, at Γ. Here k is in the reciprocal axes of the conventional cell."]}, "run_times": {"this_calculation": ["The learned potential PET-MAD, first guess at the structure, which DFT may not use (3 atoms): 9 s on 4 vCPUs (Intel Xeon).", "revPBE+D3 single point (3 atoms, 144 k-points, spin-polarised): 2 s on 4 vCPUs (Intel Xeon).", "revPBE+D3 relaxation, 3 runs (3 atoms): from 3 s (196 k-points, 4 steps) to 24 s (700 k-points, 5 steps) on 4 vCPUs (Intel Xeon), summing to 32 s.", "revPBE+D3 single point with band energies, 3 runs (3 atoms, 196 k-points): from 1 s (bands at 37 k-points) to 2 s (bands at 119 k-points) on 4 vCPUs (Intel Xeon), summing to 4 s.", "s-dftd3, D3 dispersion energies at several volumes (3 atoms): 1 s on 4 vCPUs (AMD EPYC).", "Together these used 3.2 vCPU-minutes."]}}